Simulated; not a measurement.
{"formula": "V0.5Ga1.5O3", "space_group": "R-3c", "property": "random alloy", "of": {"alloy": "(V1-xGax)2O3", "x": 0.75}, "method": {"name": "r²SCAN+U (U = 1 eV on V) on a special quasirandom cell of 60 atoms, at 0 K and without the entropy of mixing; the gap is HSE06's without spin–orbit coupling, from that cell's highest filled level to its lowest empty one", "program": "The DFT code, and icet 4.0 for the arrangement", "known_error": "In our tests on seven magnetic oxides of Ti or V, HSE06's gap was 0.9 to 2.2 eV wider than the measured one."}, "notes": ["The gap is that of one small arrangement, whose outermost levels may lie on a few atoms, so it can differ in a larger cell.", "r²SCAN+U can choose the wrong magnetic order for an end member, or give one to a crystal that really has none.", "The distances are means over each shared site's 6 nearest atoms.", "The formation energy is relative to α-Ga, V's fitted energy and O₂'s fitted energy."], "values": {"band_gap_eV": 3.08, "mixing_energy_meV_per_atom": 13.9, "interaction_parameter_eV_per_shared_site": 0.186, "formation_energy_eV_per_atom": -2.234, "net_spin_moment_μB_per_atom": 0.0, "mean_sizes_of_spin_moments_in_atomic_spheres_μB": {"V": 1.51}, "density_g_per_cm3": 6.03, "volume_Å3_per_atom": 9.8, "volume_above_vegards_law_percent": 0.4, "mean_nearest_neighbour_distances_Å": {"V–O": 2.02, "Ga–O": 2.0}}, "structure": {"cell": {"a": 5.01, "c": 13.528}, "sites": [[{"V": 0.25, "Ga": 0.75}, "12c", 0, 0, 0.1454], ["O", "18e", 0.3042, 0, 0.25]], "relaxed_in": "r²SCAN+U", "starting_structure": "one between the relaxed V2O3 and Ga2O3, both begun in the structure of V2O3, which is a measured one from the Crystallography Open Database"}, "ground_state": {"method": "r²SCAN+U", "program": "dft", "energy_above_hull_meV_per_atom": 32}, "notes_on_the_results": {"notes": ["Among measured and predicted phases the hull is of Ga2O3 (C2/m) and GaVO3 (C2/c), and lies 18 meV per atom below the end members in this structure, from which the mixing energy is taken.", "The cell's spins were started in the antiferromagnetic order that was found for V2O3, with its ions' orbitals filled as in the end members. No other start was tried, so a lower state may exist, and a real alloy's spins may be disordered. The mixing energy is taken from each end member's own lowest state, which for Ga2O3 has no moments.", "The structure is the supercell's average, in V2O3's symmetry, and the atoms lie up to 0.06 Å from its sites. A learned potential took the relaxation's first steps, and DFT finished it."]}, "run_times": {"this_property": ["r²SCAN+U single point, 13 runs: from 5 s (10 atoms, 320 k-points, light settings) to 16 s (10 atoms, 108 k-points, spin-polarised) on 4 vCPUs, summing to 2.4 min.", "r²SCAN+U single point, 12 runs (spin-polarised): from 6 s (20 atoms, 200 k-points, light settings) to 26 s (20 atoms, 160 k-points, light settings) on 16 vCPUs, summing to 2.5 min.", "r²SCAN+U search for the lowest filling of the orbitals, 3 runs (spin-polarised, light settings): from 11 s (20 atoms, 18 k-points) to 63 s (10 atoms, 3×3×3 k-mesh) on 4 vCPUs, summing to 97 s.", "r²SCAN+U relaxation (10 atoms, 432 k-points, spin-polarised, 5 steps): 16 s on 4 vCPUs (Intel Xeon 6975P-C).", "r²SCAN+U relaxation, 4 runs (spin-polarised): from 18 s (20 atoms, 90 k-points, 10 steps) to 31 s (20 atoms, 90 k-points, 12 steps) on 16 vCPUs (AMD EPYC), summing to 98 s.", "r²SCAN+U single point with band energies, 5 runs (20 atoms, 200 k-points, spin-polarised): from 7 s (bands at 8 k-points) to 27 s (bands at 198 k-points) on 16 vCPUs (AMD EPYC), summing to 78 s.", "The learned potential PET-MAD, first guess at the structure, which DFT may not use (20 atoms): 14 s on 4 vCPUs (AMD EPYC).", "r²SCAN single point, 3 runs: from 13 s (10 atoms, 384 k-points) to 19 s (20 atoms, 60 k-points, spin-polarised) on 4 vCPUs (AMD EPYC), summing to 49 s.", "r²SCAN single point (20 atoms, 200 k-points): 9 s on 16 vCPUs (AMD EPYC).", "r²SCAN relaxation, 2 runs (20 atoms): 7 s (36 k-points, 2 steps) and 8 s (60 k-points, 5 steps) on 16 vCPUs (AMD EPYC).", "r²SCAN relaxation (20 atoms, 48 k-points, 8 steps): 21 s on 4 vCPUs (AMD EPYC).", "r²SCAN single point with band energies (10 atoms, 384 k-points, bands at 199 k-points): 10 s on 16 vCPUs (AMD EPYC).", "r²SCAN single point with band energies, 2 runs (10 atoms, 384 k-points): 14 s (bands at 32 k-points) and 14 s (bands at 27 k-points) on 4 vCPUs (AMD EPYC).", "The learned potential PET-OMat, relaxations of the shaken end members, with the choice of their supercell (60 atoms): 35 s on 4 vCPUs (AMD EPYC).", "icet and the learned potential PET-OMat, search for a special quasirandom structure, and its relaxation to start DFT from (60 atoms): 25 s on 4 vCPUs (AMD EPYC).", "r²SCAN+U relaxation (60 atoms, 36 k-points, spin-polarised, 5 steps): 3.1 min on 16 vCPUs (AMD EPYC).", "r²SCAN+U single point (60 atoms, 72 k-points, spin-polarised): 4.0 min on 16 vCPUs (AMD EPYC).", "r²SCAN+U single point with band energies, 2 runs (60 atoms, 72 k-points, spin-polarised): 5.0 min (bands at 54 k-points) and 7.0 min (bands at 95 k-points) on 16 vCPUs (AMD EPYC).", "HSE06 single point with band energies (60 atoms, 12 k-points, bands at 3 k-points, spin-polarised): 3.1 min on 32 vCPUs (AMD EPYC).", "Together these used 8.8 vCPU-hours.", "Its runs, timed or not, include those on its pure end members."]}}